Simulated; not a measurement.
{"subject": "Diffusion of one Ni adatom on Ti(0001) under 1.5% of biaxial compression", "series": ["Adatoms on Ti(0001) under 1.5% of biaxial compression, in which the adatom changes", "Ni adatoms on Ti(0001), under strain, in which the biaxial strain changes"], "substrate": "The cell has Ti₆₄ and one adatom, in 11.43 × 11.43 Å at 60°, and is 22.2 Å high. It was cut from the hcp crystal (a = 2.901 Å in PBEsol, and r²SCAN+rVV10's c/a of 1.580), with close-packed rows along x, and its lowest 32 atoms are held. In PBEsol the slab's moments of over 0.3 μB are all parallel. The clean slab was relaxed in each semilocal method, also from one random shake, which found nothing lower by over 0.02 eV. No other reconstruction was tried, whatever the real face does.", "method": {"PBEsol": "Plane-wave PAW in the DFT code, with a cutoff of 420 eV (the middle of a smooth one), 3 × 3 k-points centred on Γ, Gaussian smearing of 0.15 eV extrapolated to zero, and a dipole correction. Spin is collinear, with a free moment. Each site and saddle is converged to 0.03 eV/Å on DFT's own forces, and each saddle's DFT curvature along its path is negative or nearly zero, unless a doubt says otherwise. Forces had an SCF tolerance of 1e-6 eV an atom, which is looser than the default. Each energy had the default, and the program's search for lower electronic states. In a magnetic slab that search keeps the order of the slab's moments.", "r²SCAN+rVV10": "Converged in the same way at its own lattice constant (+0.9%), with a cutoff of 510 eV. Its points began at PBEsol's, and it had no search of its own for other sites or paths.", "RPBE": "Converged in the same way at its own lattice constant (+2.3%), with a cutoff of 420 eV. Its points began at PBEsol's, and it had no search of its own for other sites or paths.", "search": "The learned potential PET-OMat-S v1.0.0 and then PET-OMAD-S v1.0.0, corrected to this case's 8 PBEsol points, proposed the structures. From 6 unlike places it found 1 site and traced 1 path between sites, and 1 exchange with one surface atom, of which DFT followed the lowest if it came within about 0.6 eV of the hops. Every energy here is DFT's, but which sites a saddle joins, and the stability of each point in other directions, rest on that corrected potential. An exchange that DFT didn't follow can still end far below the adatom's lowest site.", "left_out": "The energies have no zero-point or thermal part, and no spin–orbit coupling. The cell is neutral, and the surface has no defects but those named."}, "known_errors": ["No measurement on a strained, capped, alloyed or partly covered metal was compared. Against 87 measured barriers on flat faces, mostly of metals, r²SCAN+rVV10's median error is 26% (0.08 eV), more often too high than too low, which misses our mark of 20%. Between cases that share an adatom or a substrate and differ by over 0.1 eV, it has the right order in 169 of 186 pairs, with a mean error of 47% of the mean difference. The measurements have errors too, and those of different laboratories sometimes differ severalfold. On the 67 that all three have, the median errors are 25% in r²SCAN+rVV10, 26% in PBEsol and 19% in RPBE.", "Against 26 measured adsorption energies of metal atoms, nearly all on metals, r²SCAN+rVV10's median error is 26% (0.53 eV; always guessing the measured median gives 15%), and it binds too strongly in 21. That misses our mark of 10%.", "A harder search from other starts, begun on another potential, was made for 24 random cases of this sort. It changed none of 31 barriers by over 0.03 eV, and 2 more had a value in only one of the searches. Rearranged structures are only met by chance, and it met one over 0.1 eV below the usual search's lowest in 1 of those cases. In one its lowest site was 1.6 eV (20%) higher.", "In 15 random cases on flat metals, two more layers with a finer k-mesh and more vacuum changed barriers by a mean of 0.01 eV (2% of their mean size) and at most 0.03 eV, and adsorption energies by a mean of 0.04 eV (1% or less of their mean size) and at most 0.14 eV. In 1 case the larger cell gave no barrier. In one more the two cells' lowest sites were unlike structures, 2.8 eV apart.", "In 11 random cases on flat metals, a wider cell changed barriers by a mean of 0.01 eV (3% of their mean size) and at most 0.07 eV, and adsorption energies by a mean of 0.04 eV (1% of their mean size) and at most 0.11 eV. In one more the two cells' lowest sites were unlike structures, 1.1 eV apart."], "meanings": "An adsorption energy is from the clean slab and the free atom, and is negative where the atom binds. A barrier for hopping is the highest saddle on the lowest route that was found from the adatom's lowest site to a copy of it, less that site's energy. A structure counts as rearranged, and not as a site, if an atom of the slab has left its place, or if the adatom lies over 2 Å below where it would touch the slab from above (by covalent radii).", "doubts": ["Some of these results are doubtful; see the notes after them."], "energies_eV": {"barrier for hopping, in the easiest direction": {"PBEsol": 0.192, "r²SCAN+rVV10": 0.11, "RPBE": 0.158}, "adsorption energy": {"PBEsol": -5.637, "r²SCAN+rVV10": -4.507, "RPBE": -4.409}}, "agreement_between_methods": ["The barrier for hopping spans 0.082 eV among these 3 methods, or 53% of their mean size.", "The adsorption energy spans 1.228 eV among these 3 methods, or 25% of their mean size.", "They agree on the sign of each energy that more than one of them gives."], "rates_per_second": {"about": "At 25, 100, 250 and 400 °C, for crossing one copy of that saddle from the site that its barrier counts from, by transition-state theory with no tunnelling or recrossing. Every method takes PBEsol's prefactors, which treat the adatom alone, on a held slab, as a quantum harmonic oscillator. The prefactors haven't been checked against measurements, and an error of 0.1 eV in a barrier changes a rate 49-fold at 25 °C and 5.6-fold at 400 °C.", "hopping, in the easiest direction": {"prefactor": "3.0e12, 3.0e12, 3.0e12, 3.0e12 (from vibrations of 2.9, 2.9 and 6.6 THz at the site, and 2.9 and 6.5 THz across the saddle)", "note": "The barrier is under 3 kT from 250 °C in r²SCAN+rVV10, and from 400 °C in RPBE. The motion is then no longer by separate hops, and the rate is only a scale.", "PBEsol": "1.7e9, 7.6e9, 4.2e10, 1.1e11", "r²SCAN+rVV10": "4.1e10, 9.7e10, 2.6e11, 4.4e11", "RPBE": "6.4e9, 2.2e10, 8.9e10, 1.9e11", "fastest_over_slowest": "24, 13, 6.2, 4.1"}}, "routes_in_PBEsol": {"barrier for hopping, in the easiest direction": "Routes of this height span the whole plane. On the corrected potential one of them has 1 move, of 2.9 Å, and advances by (-2.9, 0.0) Å."}, "sites_and_saddles_in_PBEsol": {"lowest site": {"place": "an fcc hollow (above no atom of the second layer)", "nearest_neighbours_A": "3 Ti at 2.35", "height_over_the_clean_slab's_outermost_atom_A": 1.6, "most_displaced_atom_of_the_slab": "Ti, by 0.13 Å", "adatom's_Hirshfeld_moment_muB_along_the_top_layer's": 0.01, "change_in_the_work_function_eV": -0.08, "atoms_around_the_adatom_A": "Ni 0.00 0.00 0.00; Ti 0.00 -1.66 -1.67; Ti 1.44 0.83 -1.67; Ti -1.43 0.83 -1.67; Ti -2.80 -1.62 -1.50; Ti 0.00 3.24 -1.50; Ti 2.80 -1.62 -1.50; Ti 0.00 1.67 -3.82; Ti -1.45 -0.84 -3.82; Ti 1.45 -0.84 -3.82"}, "saddle of the hop": {"energy_over_the_lowest_site_eV": 0.192, "place": "0.3 Å from an hcp hollow (above an atom of the second layer)", "nearest_neighbours_A": "1 Ti at 2.29, 2 Ti at 2.41", "height_over_the_clean_slab's_outermost_atom_A": 1.65, "most_displaced_atom_of_the_slab": "Ti, by 0.15 Å", "adatom's_Hirshfeld_moment_muB_along_the_top_layer's": 0.01, "change_in_the_work_function_eV": -0.07, "adatom's_rough_share_of_the_motion_along_the_path": 0.72, "atoms_around_the_adatom_A": "Ni 0.00 0.00 0.00; Ti 0.00 1.42 -1.79; Ti 1.39 -1.07 -1.65; Ti -1.39 -1.07 -1.65; Ti -2.83 1.39 -1.52; Ti 2.83 1.39 -1.52; Ti 0.00 -3.58 -1.60; Ti 0.00 -0.29 -3.91"}}, "clean_surface": {"work_function_eV": {"PBEsol": 4.54, "r²SCAN+rVV10": 4.06, "RPBE": 4.06}, "top_layer's_d_band_centre_from_the_Fermi_level_eV": {"PBEsol": {"Ti": 1.08}}, "largest_Hirshfeld_moment_of_an_atom_muB": {"PBEsol": 0.66, "r²SCAN+rVV10": 1.59, "RPBE": 1.11}}, "free_atom": {"moment_muB": {"PBEsol": 2.0, "r²SCAN+rVV10": 2.0, "RPBE": 2.0}}, "notes_on_the_results": {"doubts": ["For the lowest site, saddle of the hop and clean slab, the program warned in PBEsol that it couldn't confirm the electronic state as the lowest."]}, "run_times": ["r²SCAN+rVV10 relaxation of a bulk metal in the DFT code (2 atoms): 12 s on 8 vCPUs (AMD EPYC).", "r²SCAN+rVV10 relaxation of a clean slab (64 atoms): 1,261 s on 16 vCPUs (AMD EPYC).", "PBEsol relaxation of a bulk metal in the DFT code (2 atoms): 9 s on 8 vCPUs (AMD EPYC).", "PBEsol relaxation of a clean slab, 2 runs (64 atoms): 81 to 819 s each on 16 vCPUs (AMD EPYC, Intel Xeon).", "search for sites and paths on the learned potential PET-OMat-S v1.0.0 (65 atoms): 154 s on 8 vCPUs (Intel Xeon).", "PBEsol single points that steer the search in the DFT code, 2 runs (65 atoms): 25 to 30 s each on one H100.", "search for sites and paths on the learned potential PET-OMAD-S v1.0.0, corrected to the DFT points so far, 2 runs (65 atoms): 111 to 192 s each on 8 vCPUs (AMD EPYC).", "PBEsol points that settle a minimum, and its search for lower states, in the DFT code (65 atoms): 49 s on one H100.", "PBEsol points that settle a saddle, and its search for lower states, in the DFT code (65 atoms): 59 s on one H100.", "PBEsol single point of a clean slab, with the search for lower states, in the DFT code (64 atoms): 470 s on 16 vCPUs (AMD EPYC).", "PBEsol states of a free atom in the DFT code (1 atoms): 58 s on 8 vCPUs (AMD EPYC).", "PBEsol single points for the adatom's vibrations in the DFT code, 2 runs (65 atoms): 30 to 31 s each on one H100.", "r²SCAN+rVV10 single point of a clean slab, with the search for lower states, in the DFT code (64 atoms): 34 s on one H100.", "r²SCAN+rVV10 states of a free atom in the DFT code (1 atoms): 150 s on 8 vCPUs (AMD EPYC).", "r²SCAN+rVV10 points that settle a minimum, and its search for lower states, in the DFT code (65 atoms): 62 s on one H100.", "r²SCAN+rVV10 points that settle a saddle, and its search for lower states, in the DFT code (65 atoms): 71 s on one H100.", "RPBE relaxation of a bulk metal in the DFT code (2 atoms): 9 s on 8 vCPUs (AMD EPYC).", "RPBE relaxation of a clean slab, 2 runs (64 atoms): 89 to 348 s each on 16 vCPUs (AMD EPYC, Intel Xeon).", "RPBE single point of a clean slab, with the search for lower states, in the DFT code (64 atoms): 494 s on 16 vCPUs (Intel Xeon).", "RPBE states of a free atom in the DFT code (1 atoms): 18 s on 8 vCPUs (AMD EPYC).", "RPBE points that settle a minimum, and its search for lower states, in the DFT code (65 atoms): 63 s on one H100.", "RPBE points that settle a saddle, and its search for lower states, in the DFT code (65 atoms): 63 s on one H100."]}